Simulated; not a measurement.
{"formula": "LaAgSb2", "space_group": "P4/nmm", "property": "relaxed structure and ground state", "method": {"name": "RPBE", "program": "dft", "in_general": "The crystal is relaxed with density functional theory in a plane-wave PAW code, using RPBE, a GGA functional, with spin. DFT starts from a learned potential's guess (PET-MAD or PET-OMat) where that lies near the starting structure, and from the starting structure too where the guess goes far. A few collinear magnetic orders are tried wherever a moment survives, and the relaxation keeps the starting symmetry unless such an order lowers it. All this is at 0 K, for perfectly ordered crystals, without zero-point energy, spin–orbit coupling, a Hubbard U or long-range dispersion forces."}, "structure": {"origin_choice": 2, "cell": {"a": 4.468, "c": 11.124}, "sites": [["La", "2c", 0.25, 0.25, 0.2612], ["Ag", "2a", 0.75, 0.25, 0], ["Sb", "2b", 0.75, 0.25, 0.5], ["Sb", "2c", 0.25, 0.25, 0.8287]], "relaxed_in": "RPBE", "starting_structure": "a calculated one from the Materials Project", "before_relaxation": {"space_group": "P4/nmm", "origin_choice": 2, "cell": {"a": 4.403, "c": 11.067}, "sites": [["La", "2c", 0.25, 0.25, 0.263], ["Ag", "2a", 0.75, 0.25, 0], ["Sb", "2b", 0.75, 0.25, 0.5], ["Sb", "2c", 0.25, 0.25, 0.8333]]}}, "values": {"volume_Å3_per_atom": 27.76, "density_g_per_cm3": 7.33, "formation_energy_eV_per_atom": -0.732, "band_gap_eV": 0.0, "magnetic_order": "none"}, "notes_on_the_results": {"notes": ["Relaxed LaAgSb₂: space group P4/nmm, 8 atoms in the primitive cell, 27.76 Å³ per atom, 7.33 g/cm³", "Neighbours: La has 8 Sb (4 at 3.31 and 4 at 3.47 Å) and 4 Ag at 3.67 Å [distorted cuboctahedron]. Ag has 4 Sb at 2.94 Å, 4 Ag at 3.16 Å and 4 La at 3.67 Å. Sb1 has 4 Sb at 3.16 Å and 4 La at 3.47 Å. Sb2 has 4 Ag at 2.94 Å and 4 La at 3.31 Å.", "Formation energy: −0.732 eV per atom, from double hcp La (space group P6_3/mmc), fcc Ag (space group Fm-3m) and rhombohedral Sb (space group R-3m).", "Magnetism: no moments. No lower state came from starting with parallel spins.", "Band gap (RPBE): none, so it is a metal. Its electrons could fill whole bands, but these overlap the next by at least 0.76 eV. The density of states at the Fermi level, averaged over about 0.1 eV, is 0.28 per eV per atom."]}, "run_times": {"this_calculation": ["RPBE single point, 5 runs (8 atoms): from 5 s (144 k-points, light settings) to 20 s (144 k-points, spin-polarised, light settings) on 4 vCPUs, summing to 46 s.", "RPBE relaxation, 2 runs (8 atoms): 10 s (196 k-points, 5 steps) and 14 s (384 k-points, 4 steps) on 4 vCPUs (AMD EPYC).", "RPBE single point with band energies, 3 runs (8 atoms, 196 k-points): from 6 s (bands at 7 k-points) to 13 s (bands at 121 k-points) on 4 vCPUs (AMD EPYC), summing to 26 s.", "RPBE single point with band energies (8 atoms, 196 k-points, bands at 334 k-points): 8 s on 16 vCPUs (AMD EPYC).", "Together these used 8.5 vCPU-minutes."]}}